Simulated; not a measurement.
{"formula": "Cr3NiIr4", "space_group": "I4/mmm", "property": "magnetic ground state among collinear orders", "method": {"name": "r²SCAN", "program": "dft", "known_error": "On metals of V to Ni other than oxides and halides in our tests, it told rightly whether a magnet has a net moment or is an antiferromagnet in 82 of 96, made strong magnets' net moments 14% too large on average, and gave moments to 13 of 22 that have no magnetic order. Its competing phases and elements may have used any of our builds. Put on one zero, their energies agreed within 0.13 meV per atom in nine of ten, but about one magnetic run in fifty ended in another state."}, "notes": ["The moments are spins alone, and a site's is that within a sphere whose radius is about 0.4 of its atom's shortest bond.", "A label such as Cr1 counts that element's sites, in the structure's order.", "The values with spin–orbit coupling rest on a further run, with no atom moved and the spins started along c. All the others leave it out.", "r²SCAN puts the magnetic metals Cr, Fe and Co too low in energy beside many of their compounds, so one that has been made can seem unstable, most of all where that element is among its competing phases.", "Plain r²SCAN's moments in the antiferromagnetic metals that we tested were about right where the measured ones are large, but 1 to 2 μB too high where those are about 2 μB or less. Plain r²SCAN also gives moments, small or large, to many metals that have no magnetic order.", "r²SCAN's large moments on Cr made several metals' volumes over 5% too large in our tests."], "caution": "Some of these results are doubtful; see the notes after them.", "structure": {"cell": {"a": 3.8, "c": 14.676}, "sites": [["Cr", "2a", 0, 0, 0], ["Cr", "4e", 0, 0, 0.2507], ["Ni", "2b", 0, 0, 0.5], ["Ir", "8g", 0, 0.5, 0.1227]], "relaxed_in": "r²SCAN", "starting_structure": "a calculated one from the Alexandria database"}, "values": {"magnetic_order": "antiferromagnetic", "kind_of_order_is_decided_in_this_method": true, "net_moment_μB_per_formula_unit": 0.0, "site_moments_μB": {"Cr1": [2.4, -2.4], "Cr2": [2.54, -2.54], "Ni": [0.44, -0.44], "Ir": [0.12, -0.12]}, "with_spin_orbit": {"sizes_of_spin_moments_μB": {"Cr": {"from": 2.38, "to": 2.54}, "Ni": 0.45}}, "without_it_on_the_same_k_points": {"sizes_of_spin_moments_μB": {"Cr": {"from": 2.4, "to": 2.55}, "Ni": 0.46}}, "list_of_orders": [{"order": "the ground state's order (spins opposed in all of the Cr2–Cr2 pairs at 2.71 Å, none of the Cr1–Cr2 pairs at 3.63 Å and none of the Cr1–Cr1 pairs at 3.84 Å)", "energy_meV_per_magnetic_atom": -168}, {"order": "spins opposed in all of the Cr2–Cr2 pairs at 2.71 Å, half of the Cr1–Cr2 pairs at 3.63 Å and none of the Cr1–Cr1 pairs at 3.84 Å", "energy_meV_per_magnetic_atom": -134}, {"order": "spins opposed in half of the Cr2–Cr2 pairs at 2.71 Å, all of the Cr1–Cr2 pairs at 3.63 Å and all of the Cr1–Cr1 pairs at 3.84 Å", "energy_meV_per_magnetic_atom": -109}, {"order": "parallel spins on Cr1 and Cr2 with Ni opposed", "energy_meV_per_magnetic_atom": 0}]}, "ground_state": {"method": "r²SCAN", "program": "dft", "energy_above_hull_meV_per_atom": 26}, "notes_on_the_results": {"notes": ["By their coarse meshes of k-points, the list's energies can be several meV off.", "Spins are opposed in all of the Cr2–Cr2 pairs at 2.69 Å and in none of the Cr1–Cr2 pairs at 3.68 Å. The spins form alternating (100) layers, 1.9 Å apart.", "This is the lowest state found from 11 collinear starts. The list's distances and energies, per Cr, are from rougher runs with fewer k-points, on the structure relaxed from parallel spins. With the two compared states relaxed and with the full k-points, this state lies 190 meV per Cr below the state whose large Cr spins are parallel. The list leaves out further states, from −88 up."]}}